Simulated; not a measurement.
{"formula": "LaTiSiO5", "space_group": "C2/c", "property": "magnetic ground state among collinear orders", "method": {"name": "r²SCAN+U (U = 1.4 eV on Ti)", "program": "dft", "known_error": "On oxides and halides with a U in our tests, it told rightly whether a magnet has a net moment or is an antiferromagnet in 158 of 184, missed measured ordered moments by 0.3 μB on average, and gave an order to 10 of 11 that really have none. Its competing phases and elements may have used one too. Put on one zero, their energies agreed within 0.13 meV per atom in nine of ten, but about one magnetic run in fifty ended in another state."}, "notes": ["The moments are spins alone, and a site's is that within a sphere whose radius is about 0.4 of its atom's shortest bond.", "A U can give moments to a compound with one d electron that really has none, as it does the metal SrVO₃, and VO₂, whose ions really pair."], "caution": "Some of these results are doubtful; see the notes after them.", "values": {"magnetic_order": "antiferromagnetic", "kind_of_order_is_decided_in_this_method": true, "net_moment_μB_per_formula_unit": 0.0, "site_moments_μB": {"Ti": [0.66, -0.66]}, "list_of_orders": [{"order": "the ground state's order (spins opposed in all of the Ti–Ti pairs at 3.49 Å and all at 5.67 Å)", "energy_meV_per_magnetic_atom": -0.6}, {"order": "spins opposed in half of the Ti–Ti pairs at 3.49 Å and all at 5.67 Å", "energy_meV_per_magnetic_atom": -0.6}, {"order": "spins opposed in none of the Ti–Ti pairs at 3.49 Å and all at 5.67 Å", "energy_meV_per_magnetic_atom": -0.5}, {"order": "spins opposed in none of the Ti–Ti pairs at 3.49 Å and half at 5.67 Å", "energy_meV_per_magnetic_atom": -0.4}, {"order": "parallel spins", "energy_meV_per_magnetic_atom": 0}]}, "structure": {"cell": {"a": 6.694, "b": 9.146, "c": 6.986, "beta": 111.29}, "sites": [["La", "4e", 0, 0.337, 0.25], ["Ti", "4a", 0, 0, 0], ["Si", "4e", 0, 0.6827, 0.25], ["O", "4e", 0, 0.0803, 0.25], ["O", "8f", 0.1101, 0.2145, 0.6234], ["O", "8f", 0.1692, 0.4257, 0.919]], "relaxed_in": "r²SCAN+U (U = 1.4 eV on Ti)", "starting_structure": "a calculated one from the Open Quantum Materials Database"}, "ground_state": {"method": "r²SCAN+U", "program": "dft", "energy_above_hull_meV_per_atom": 0}, "notes_on_the_results": {"notes": ["By their coarse meshes of k-points, the list's energies can be several meV off.", "The lowest orders that were compared lie within 1 meV per magnetic atom of each other, so in this method the crystal would order only below about 10 K, if at all, unless other pairs of spins couple more strongly.", "Spins are opposed in all of the Ti–Ti pairs at 3.49 Å. The spins form alternating (1 0 −1) layers, 2.8 Å apart.", "This is the lowest state found from ten collinear starts. The list's distances and energies, per Ti, are from rougher runs with fewer k-points, on the structure relaxed from parallel spins. With the full k-points, and relaxed only where that promised a gain, this state lies 0.6 meV per Ti below parallel spins. Relaxing this order promised next to no gain, so its structure is the one to which the parallel start relaxed. The list leaves out further states, from −0.3 up.", "The electrons with a U may settle in several states, and this is the lowest that a search found in this cell."]}}